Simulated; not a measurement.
{"formula": "HfZr2Cu3Al3", "space_group": "Amm2", "property": "electric field gradients and quadrupole couplings", "method": {"name": "r²SCAN", "program": "dft", "known_error": "In our tests on 74 crystals, 83 quadrupole couplings of various elements lay typically 10% from the measured ones, and within 25% four times in five, though small ones can be far off."}, "notes": ["The gradients are for atoms at rest. Vzz is the tensor's principal value of largest size. A coupling is the size of eQVzz/h, for the isotope's tabulated quadrupole moment Q (Stone, IAEA, INDC(NDS)-0833, 2021). A site's number counts its element's sites in the structure's order.", "Spin–orbit coupling is left out, which can move the gradients at and beside Hf. In our tests it moved some heavy elements' by next to nothing, and Bi's in Bi₂Se₃ by over half.", "At Hf, Zr, Al1 and Al2, a coarser mesh of k-points may change the gradient by up to a quarter, or by 0.04 × 10²¹ V/m² where it is small."], "values": {"sites": {"Hf": {"Vzz_1e21_V_per_m2": -21.5, "asymmetry": 0.49, "isotope": "177Hf", "quadrupole_coupling_size_MHz": 1754, "highest_NQR_line_MHz": 366}, "Zr": {"Vzz_1e21_V_per_m2": -8.77, "asymmetry": 0.63, "isotope": "91Zr", "quadrupole_coupling_size_MHz": 37.3, "highest_NQR_line_MHz": 10.5}, "Cu1": {"Vzz_1e21_V_per_m2": -1.98, "asymmetry": 0.11, "Vzz_axis": "along a", "isotope": "63Cu", "quadrupole_coupling_size_MHz": 10.5, "highest_NQR_line_MHz": 5.28}, "Cu2": {"Vzz_1e21_V_per_m2": -4.35, "asymmetry": 0.21, "Vzz_axis": "along a", "isotope": "63Cu", "quadrupole_coupling_size_MHz": 23.1, "highest_NQR_line_MHz": 11.6}, "Al1": {"Vzz_1e21_V_per_m2": -1.07, "asymmetry": 0.18, "isotope": "27Al", "quadrupole_coupling_size_MHz": 3.78, "highest_NQR_line_MHz": 1.13}, "Al2": {"Vzz_1e21_V_per_m2": -0.82, "asymmetry": 0.39, "isotope": "27Al", "quadrupole_coupling_size_MHz": 2.92, "highest_NQR_line_MHz": 0.852}}}, "structure": {"cell": {"a": 3.962, "b": 11.292, "c": 6.58}, "sites": [["Hf", "2a", 0, 0, 0], ["Zr", "4d", 0, 0.2087, 0.3736], ["Cu", "2a", 0, 0, 0.5872], ["Cu", "4e", 0.5, 0.1646, 0.0812], ["Al", "2b", 0.5, 0, 0.3374], ["Al", "4e", 0.5, 0.1236, 0.7051]], "relaxed_in": "r²SCAN", "starting_structure": "a calculated one from the Open Quantum Materials Database"}, "ground_state": {"method": "r²SCAN", "program": "dft", "energy_above_hull_meV_per_atom": 0, "magnetic_order": "none"}, "notes_on_the_results": {"notes": ["By Löwdin's projections, Cu1's d orbitals hold 9.65 electrons, and dxy + dx²−y² − (dxz + dyz)/2 − dz² is −0.01, with z along the axis of Vzz; Cu2's d orbitals hold 9.62 electrons, and dxy + dx²−y² − (dxz + dyz)/2 − dz² is 0.00, with z along the axis of Vzz. These counts move charge from anions to cations, so they compare only between sites with like neighbours, and to about 0.03 electron. A positive imbalance makes Vzz more positive, but uneven p orbitals, which aren't counted, often outweigh it."]}, "run_times": {"this_property": ["r²SCAN single point with electric field gradients, 2 runs (9 atoms): 26 s (1,296 k-points) and 38 s (2,816 k-points) on 16 vCPUs (AMD EPYC).", "r²SCAN single point (9 atoms, 648 k-points): 44 s on 4 vCPUs (AMD EPYC).", "Together these used 20 vCPU-minutes."]}}